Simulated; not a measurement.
{"formula": "Ba2Ge2Si", "space_group": "C2/m", "property": "optical response and colour of a metal", "method": {"name": "r²SCAN", "program": "dft", "known_error": "In our tests on 21 metals, its reflectance near 633 nm missed the measured one by 4 percentage points in the median, but by 19 to 28 in copper, TiN and AuAl₂, and in an earlier test by 38 in VN."}, "notes": ["The spectrum is that of independent particles, without local fields or spin–orbit coupling. The free electrons' damping isn't calculated, but taken as 0.1 eV. The transitions between bands are smeared by 0.1 eV, and their lifetimes, which would smooth peaks and dips, are left out.", "A reflectance is a flat surface's at normal incidence, and the colour is that of its mirror reflection in daylight. They and ε are means over polarisations. The film is free-standing and has that mean ε, and the sunlight is AM1.5G. The sphere is far smaller than the wavelength, and a value for a range is a mean over photon energy. The dip is the lowest clear local minimum from 390 to 750 nm, and its place is only rough.", "The lowest plasmon is taken as the first energy at which ε₁ rises through zero with an ε₂ under 2, or under 5 if that zero is sharp. The strongest peak of energy loss can lie far higher. Over 8 eV ε₁ often grazes zero, so the plasmon can be many eV wide, and another zero could have counted. Its energy hasn't been tested against measurement."], "values": {"unscreened_plasma_energy_of_free_electrons_eV": 2.61, "least_unscreened_plasma_energy_over_polarisations_eV": 1.33, "polarisation_of_plasmon_and_onset": "in the direction in which the crystal conducts best", "lowest_plasmon_eV": 11.15, "interband_onset_eV": null, "reflectance_percent": {"450 nm": 39, "550 nm": 38, "633 nm": 42, "650 nm": 43}, "permittivity_at_633_nm": {"ε1": 4.2, "ε2": 12}, "dip_in_reflectance": {"wavelength_nm": 550, "reflectance_percent": 38}, "interband_ε2": {"0.5 eV": 36, "0.75 eV": 25, "1 eV": 19, "1.25 eV": 13, "1.5 eV": 12, "2 eV": 12, "3 eV": 11, "5 eV": 7.0}, "colour_CIELAB": {"L*": 69, "a*": 2, "b*": 0, "C*": 2}, "sunlight_absorbed_by_an_opaque_piece_percent": 55, "daylight_through_a_10_nm_film_percent": 37, "width_of_hyperbolic_range_eV": 0.0, "absorption_of_a_small_sphere_in_water_um2_per_um3": {"400 to 700 nm": 17, "700 to 1350 nm": 7.7}, "mean_interband_ε2_from_800_to_2500_nm": 20}, "structure": {"cell": {"a": 12.228, "b": 4.567, "c": 11.311, "beta": 108.28}, "sites": [["Ba", "4i", 0.0916, 0, 0.4072], ["Ba", "4i", 0.2969, 0, 0.8587], ["Ge", "4i", 0.0324, 0, 0.9039], ["Ge", "4i", 0.3681, 0, 0.3547], ["Si", "4i", 0.4286, 0, 0.1769]], "relaxed_in": "r²SCAN", "starting_structure": "a calculated one from the Alexandria database"}, "ground_state": {"method": "r²SCAN", "program": "dft", "energy_above_hull_meV_per_atom": 66, "magnetic_order": "none"}, "notes_on_the_results": {"notes": ["The free electrons' plasma energy is 2.61 eV (3.7 along b, 2.3 at 29° from c and 1.3 at 11° from a). The plasmon is given for light polarised in the direction in which the crystal conducts best. That polarisation's ε₁ first rises through zero at 2.02 eV, but with an ε₂ of 7.7 that is too damped to count as a plasmon. The lowest zero that is sharp, or has little loss, is the plasmon at 11.15 eV.", "For light polarised in the direction in which the crystal conducts best, the ε₂ of the transitions between bands is already over 1 at 0.3 eV, the lowest energy that is looked at, so no onset is given. A clear window, in which it stays under 1 just above the plasmon, is looked for only where the plasmon lies under 5 eV.", "At 633 nm, by axis, ε is −1.0 + 7.9i along b, 4.3 + 11i at 51° from a and 9.3 + 18i at 33° from c. Depending on the polarisation, the reflectance runs from 36 to 48%, a contrast of 13 points by the unrounded values.", "The absorption of a small sphere of it in water has no strong, clear peak between 0.5 and 5 eV, but rises to 69 μm² per μm³ by 5 eV. The sphere's plasmon needs ε₁ near −3.5 and a small ε₂.", "From 3.24 eV to 5.88 eV, ε₁ is negative for one polarisation and positive for another, and that is the widest of several such stretches. But to count as hyperbolic it has to be larger in size than ε₂ in both, and no such range is 0.05 eV wide. Within that stretch it comes nearest at 4.12 eV, where ε is −4.5 + 9.7i at 17° from c and 3.2 + 6.9i at 36° from a."]}, "run_times": {"this_property": ["r²SCAN single point with independent-particle optics (10 atoms, 200 k-points, 100-point k-mesh for the optics, 154 bands, k·p interpolation between the k-points): 47 s on 16 vCPUs (AMD EPYC)."]}}